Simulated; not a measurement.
{"case": "Ge in place of Si at the interface of Mo(110) on 4H-SiC(0001)", "method": "The results below are calculated by density functional theory, and not measured. Each follows the name of its functional. The learned potential PET-MAD relaxed 100 starting structures. From its lowest, r²SCAN in our DFT code (PAW, 500 eV, Gaussian smearing of 0.1 eV) relaxed 14 to 0.02 eV/Å on a shifted 3×2 k-mesh, and gave the listed sites' values on 6×4. The slab has a dipole correction. Its two ends are held, at the distance that PET-MAD's relaxation or else the clean cell gave, unless r²SCAN's stress across it was over 0.3 GPa and so reset that. HSE06, also in our DFT code, ran on the whole cell at r²SCAN's structures. Its value is its difference from r²SCAN on 3×2, added to r²SCAN's. Taking that on 2×2 instead moves the energies and shifts that are given by up to 0.01 eV. For 4 of HSE06's sites our DFT code warned that a state with a gap or unpaired electrons might lie lower, which wasn't pursued. Band edges are the bulk crystal's in the same functional, placed in the cell by the potential at its atoms. For the lower density, only each region's lowest site, and any undistorted rival of a distorted one, were relaxed again by r²SCAN in a wider cell, with spin where they had it and values on 2×3. The meshes leave a change of under about 0.03 eV between the densities unresolved. A site has spin only where a moment is given. Nothing has spin–orbit coupling.", "check_against_measurements": "Too few measurements were found to check this method on compounds: r²SCAN missed 5 measured shifts of the barrier, all but one by hydrogen at an unknown density, by 0.06 eV (root mean square), against 0.14 eV for guessing no change. At contacts on Si and Ge the same method failed its checks of both segregation energies and shifts. No measurement tested a segregation or partition energy at a contact on a compound, which site is lowest, the barriers themselves, or any value in HSE06 or at the lower density.", "numerical_checks": "In 24 cases at contacts, r²SCAN single points in VASP came within 0.08 eV of our DFT code's for one segregation energy each and any shift, and a finer k-mesh moved those by up to 0.04 eV. A longer search found no lower site for that energy but for a form of Se in Si that only a dense sheet can take. A slab thinner by a fifth moved four dopants' energies at one contact by up to 0.07 eV from the semiconductor's interior and 0.13 eV from the metal's.", "limits": "This is one ordered interface at 0 K, with one dopant atom in each cell. It has no steps, dislocations, vacancies, clusters or second phases, which can dominate a real sample, and nothing tests whether so much of the dopant would dissolve.", "interface": "Calculated figures here are r²SCAN's, unless another method is named. Mo (bcc, space group Im-3m, with a = 3.15 Å before straining) is laid with its (110) face on 4H-SiC(0001), and its [−1 1 1] direction along the semiconductor's [0 1 −1 0]. The semiconductor has r²SCAN's own lattice, and the contact is strained to fit it, by −2.3% along that direction and −0.3% across it. That leaves it under a mean compression of 4.3 GPa, which a relaxed film lacks. That stress raises a dopant's energy inside the contact by about 0.13 eV for each 5 Å³ that it adds, and does the opposite for one that shrinks the crystal. This orientation was picked because it fits a small cell, and needn't be the one in which a real film grows. The 4H-SiC ends in a plane of 10 Si. The next plane has 12 Mo, and the one over it 12 Mo. The bonds from the semiconductor to the contact, up to 1.2 times the sum of the covalent radii, are 22 Si–Mo of 2.55 to 3.16 Å and 2 C–Mo of 2.66 Å. The slab has 23 Å of the semiconductor under 14 Å of the contact. The contact's far face is held on the strained crystal's sites, and is bare. Hydrogen closes every bond of the semiconductor's far face. A thick or doped crystal would screen the semiconductor's polarisation, but this slab doesn't, so an electron's energy falls by 0.025 eV for each Å of depth. The learned potential PET-MAD searched over where the contact begins and how the two lie, with single atoms of Mo added or removed, and r²SCAN relaxed 4 of its lowest structures. The lowest of those was taken. Short anneals with that potential then found no lower arrangement of the same atoms. The search may have missed a lower structure, and kept only abrupt ones, so any mixing or further reaction of the two crystals is left out. The structure wasn't compared with a measured one.", "definitions": "The segregation energy is that of the cell with Ge on the lowest site found at the interface, less that with it on the lowest found in one side's interior, both in place of Si. It is negative where the dopant prefers the interface, which reaches from about 4.0 Å under the boundary to 4.6 Å over it. The boundary is the height at which 4H-SiC, below, meets Mo. The energies in sites count from that lowest site at the interface. Every cell is neutral and has one dopant, so in an interior too the dopants form a sheet. Its carriers can pass to the other side, 1 to 2 nm away, so that reference isn't a bulk crystal's at a set Fermi level. The shift is the doped cell's barrier for electrons less the clean cell's, from the electrostatic potential at the deep atoms of each side, so that it includes any band bending in the first 1 to 2 nm. The barrier for holes changes by as much the other way. A barrier lies between the Fermi level and a band edge of bulk 4H-SiC, and is negative where the Fermi level is in that band. It wasn't tried in place of C or Mo or as an interstitial, where it may lie lower.", "warnings": ["Some of these results are doubtful; see the notes after them."], "dopant_density_in_1e14_per_cm2": 1.22, "segregation_energy_eV": {"from the interior of 4H-SiC": {"r2SCAN": -0.41, "HSE06": -0.37}}, "electron_barrier_shift_eV": {"r2SCAN": 0.05, "HSE06": 0.05}, "lowest_site_at_the_interface": {"relaxed_in": "r2SCAN", "place": "the first atomic layer of 4H-SiC", "sort": "in place of Si", "height_over_the_boundary_A": -1.1, "neighbours": "3 C at 1.97 to 1.99 Å, 3 Mo at 2.68 to 3.09 Å and 3 Si at 3.03 to 3.07 Å", "replaces_atom": 154}, "barriers_eV": {"r2SCAN": {"clean": {"for electrons": 1.65, "for holes": 0.95}, "doped": {"for electrons": 1.7, "for holes": 0.9}}, "HSE06": {"clean": {"for electrons": 1.95, "for holes": 1.19}, "doped": {"for electrons": 2.0, "for holes": 1.14}}}, "at_a_lower_density_in_r2SCAN": {"dopant_density_in_1e14_per_cm2": 0.61, "segregation_energy_eV": {"from the interior of 4H-SiC": -0.4}, "electron_barrier_shift_eV": 0.02, "neighbours_at_the_interface": "3 C at 1.97 to 1.99 Å, 3 Mo at 2.66 to 3.13 Å and 5 Si at 3.03 to 3.11 Å"}, "sites": [{"relaxed_in": "r2SCAN", "place": "the interior of 4H-SiC", "sort": "in place of Si", "height_over_the_boundary_A": -13.8, "neighbours": "4 C at 1.95 Å", "replaces_atom": 92, "counts_as_the_interface": false, "energy_eV": {"r2SCAN": 0.44}}, {"relaxed_in": "r2SCAN", "place": "the interior of 4H-SiC", "sort": "in place of Si", "height_over_the_boundary_A": -11.3, "neighbours": "4 C at 1.96 Å", "replaces_atom": 94, "counts_as_the_interface": false, "energy_eV": {"r2SCAN": 0.41, "HSE06": 0.37}}, {"relaxed_in": "r2SCAN", "place": "the fifth atomic layer of 4H-SiC", "sort": "in place of Si", "height_over_the_boundary_A": -6.2, "neighbours": "4 C at 1.95 to 1.97 Å", "replaces_atom": 166, "counts_as_the_interface": false, "energy_eV": {"r2SCAN": 0.38}}, {"relaxed_in": "r2SCAN", "place": "the third atomic layer of 4H-SiC", "sort": "in place of Si", "height_over_the_boundary_A": -3.7, "neighbours": "4 C at 1.95 to 2.05 Å", "replaces_atom": 144, "counts_as_the_interface": true, "energy_eV": {"r2SCAN": 0.31, "HSE06": 0.25}, "electron_barrier_shift_eV": {"r2SCAN": 0.01, "HSE06": 0.0}}, {"relaxed_in": "r2SCAN", "place": "the first atomic layer of 4H-SiC", "sort": "in place of Si", "height_over_the_boundary_A": -1.2, "neighbours": "3 C at 1.96 to 1.98 Å and 2 Mo at 2.58 to 2.90 Å", "replaces_atom": 146, "counts_as_the_interface": true, "energy_eV": {"r2SCAN": 0.05}, "electron_barrier_shift_eV": {"r2SCAN": 0.07}}, {"relaxed_in": "r2SCAN", "place": "the first atomic layer of 4H-SiC", "sort": "in place of Si", "height_over_the_boundary_A": -1.2, "neighbours": "3 C at 1.97 to 1.99 Å and 1 Mo at 2.56 Å", "replaces_atom": 138, "counts_as_the_interface": true, "energy_eV": {"r2SCAN": 0.01, "HSE06": 0.01}, "electron_barrier_shift_eV": {"r2SCAN": 0.03, "HSE06": 0.04}}, {"relaxed_in": "r2SCAN", "place": "the first atomic layer of 4H-SiC", "sort": "in place of Si", "height_over_the_boundary_A": -1.1, "neighbours": "3 C at 1.97 to 1.99 Å, 3 Mo at 2.68 to 3.09 Å and 3 Si at 3.03 to 3.07 Å", "replaces_atom": 154, "counts_as_the_interface": true, "energy_eV": {"r2SCAN": 0.0, "HSE06": 0.0}, "electron_barrier_shift_eV": {"r2SCAN": 0.05, "HSE06": 0.05}}, {"relaxed_in": "r2SCAN", "place": "the first atomic layer of 4H-SiC", "sort": "in place of Si", "height_over_the_boundary_A": -1.1, "neighbours": "3 C at 1.97 to 1.99 Å and 3 Mo at 2.75 to 3.03 Å", "replaces_atom": 170, "counts_as_the_interface": true, "energy_eV": {"r2SCAN": 0.06}, "electron_barrier_shift_eV": {"r2SCAN": 0.06}}], "change_in_an_electrons_potential_energy": {"about": "In r²SCAN, with the dopant on that lowest site: the median over the other atoms in slices of 4 Å, against the deep atoms of 4H-SiC.", "height_over_the_boundary_A": [-25, -22, -18, -14, -10, -6, -2, 2, 7, 10, 14], "eV": [0.0, 0.0, 0.0, 0.0, -0.01, -0.01, -0.01, -0.05, -0.05, -0.05, -0.05]}, "structures": {"about": "Cartesian positions in Å, both relaxed in r²SCAN. The doped one has the lowest site at the interface, and began from PET-MAD's relaxed structure. Atoms count from 1.", "cell": [[-1.5388, 7.9959, 0.0], [-9.2329, -5.3306, 0.0], [0.0, 0.0, 53.2807]], "boundary_z": 32.09, "held_atoms": [1, 2, 9, 10, 17, 18, 25, 26, 33, 34, 41, 42, 49, 50, 57, 58, 65, 66, 73, 74, 81, 82, 83, 84, 85, 86, 87, 88, 89, 90, 249, 250, 253, 254, 257, 258, 261, 262, 265, 266, 269, 270, 273, 274, 277, 278, 281, 282, 285, 286, 289, 290, 293, 294], "clean": ["C -7.697 -2.661 7.580", "Si -9.236 -3.549 8.171", "C -9.239 -3.551 10.056", "Si -1.546 0.891 10.691", "C -1.549 0.890 12.583", "Si -9.243 -3.553 13.210", "C -9.246 -3.554 15.096", "Si -7.708 -2.666 15.730", "C -9.236 0.004 7.580", "Si -1.542 4.447 8.171", "C -1.545 4.445 10.056", "Si -3.084 3.556 10.691", "C -3.088 3.555 12.583", "Si -1.549 4.443 13.210", "C -1.552 4.442 15.096", "Si -9.247 0.000 15.730", "C -4.619 -2.661 7.580", "Si -6.158 -3.549 8.171", "C -6.161 -3.551 10.056", "Si -7.701 -4.439 10.691", "C -7.704 -4.441 12.583", "Si -6.166 -3.553 13.210", "C -6.169 -3.554 15.096", "Si -4.630 -2.666 15.730", "C -6.158 0.004 7.580", "Si -7.697 -0.884 8.171", "C -7.700 -0.885 10.056", "Si -9.240 -1.774 10.691", "C -9.243 -1.775 12.583", "Si -7.704 -0.887 13.210", "C -7.707 -0.889 15.096", "Si -6.169 0.000 15.730", "C -7.697 2.670 7.580", "Si -9.236 1.781 8.171", "C -9.239 1.780 10.056", "Si -1.546 6.222 10.691", "C -1.549 6.220 12.583", "Si -9.243 1.778 13.210", "C -9.246 1.777 15.096", "Si -7.708 2.665 15.730", "C -3.081 0.004 7.580", "Si -4.619 -0.884 8.171", "C -4.623 -0.885 10.056", "Si -6.162 -1.774 10.691", "C -6.165 -1.775 12.583", "Si -4.627 -0.887 13.210", "C -4.630 -0.889 15.096", "Si -3.092 0.000 15.730", "C -4.619 2.670 7.580", "Si -6.158 1.781 8.171", "C -6.161 1.780 10.056", "Si -7.701 0.891 10.691", "C -7.704 0.890 12.583", "Si -6.166 1.778 13.210", "C -6.169 1.777 15.096", "Si -4.630 2.665 15.730", "C -0.003 0.004 7.580", "Si -1.542 -0.884 8.171", "C -1.545 -0.885 10.056", "Si -3.084 -1.774 10.691", "C -3.087 -1.775 12.583", "Si -1.549 -0.887 13.210", "C -1.552 -0.889 15.096", "Si -0.014 0.000 15.730", "C -1.542 2.670 7.580", "Si -3.081 1.781 8.171", "C -3.084 1.780 10.056", "Si -4.623 0.891 10.691", "C -4.626 0.890 12.583", "Si -3.088 1.778 13.210", "C -3.091 1.777 15.096", "Si -1.553 2.665 15.730", "C -3.081 5.335 7.580", "Si -4.619 4.447 8.171", "C -4.623 4.445 10.056", "Si -6.162 3.556 10.691", "C -6.165 3.555 12.583", "Si -4.627 4.443 13.210", "C -4.630 4.442 15.096", "Si -3.092 5.330 15.730", "H -7.697 -2.661 6.480", "H -9.236 0.004 6.480", "H -4.619 -2.661 6.481", "H -6.158 0.004 6.480", "H -7.697 2.670 6.480", "H -3.080 0.004 6.480", "H -4.619 2.670 6.480", "H -0.003 0.004 6.480", "H -1.542 2.670 6.480", "H -3.080 5.335 6.480", "C -7.711 -2.667 17.622", "Si -9.251 -3.556 18.250", "C -9.254 -3.557 20.135", "Si -1.561 0.885 20.770", "C -9.250 -0.002 17.622", "Si -1.556 4.440 18.249", "C -1.559 4.439 20.135", "Si -3.099 3.550 20.769", "C -4.634 -2.667 17.622", "Si -6.173 -3.556 18.250", "C -6.176 -3.557 20.135", "Si -7.716 -4.446 20.770", "C -6.172 -0.002 17.622", "Si -7.712 -0.890 18.249", "C -7.715 -0.892 20.135", "Si -9.254 -1.780 20.770", "C -7.711 2.664 17.622", "Si -9.250 1.775 18.249", "C -9.253 1.774 20.134", "Si -1.559 6.216 20.769", "C -3.095 -0.002 17.622", "Si -4.634 -0.890 18.250", "C -4.637 -0.892 20.135", "Si -6.177 -1.781 20.770", "C -4.633 2.664 17.622", "Si -6.173 1.775 18.249", "C -6.176 1.774 20.135", "Si -7.715 0.885 20.769", "C -0.017 -0.002 17.622", "Si -1.556 -0.890 18.250", "C -1.560 -0.892 20.135", "Si -3.099 -1.781 20.770", "C -1.556 2.664 17.622", "Si -3.095 1.775 18.249", "C -3.098 1.774 20.135", "Si -4.638 0.885 20.770", "C -3.095 5.329 17.622", "Si -4.634 4.440 18.249", "C -4.637 4.439 20.134", "Si -6.176 3.550 20.769", "C -1.564 0.883 22.662", "Si -9.259 -3.559 23.288", "C -9.263 -3.559 25.172", "Si -7.720 -2.673 25.801", "C -7.721 -2.675 27.681", "Si -9.258 -3.560 28.313", "C -9.263 -3.564 30.181", "Si -1.560 0.883 30.873", "C -3.102 3.549 22.661", "Si -1.564 4.438 23.287", "C -1.567 4.437 25.172", "Si -9.267 -0.008 25.813", "C -9.273 -0.010 27.709", "Si -1.568 4.435 28.364", "C -1.568 4.438 30.320", "Si -3.141 3.512 30.870", "C -7.719 -4.448 22.661", "Si -7.719 4.435 23.288", "C -7.721 4.431 25.172", "Si -4.647 -2.672 25.806", "C -4.652 -2.674 27.693", "Si -6.192 -3.564 28.325", "C -6.198 -3.562 30.205", "Si -7.749 -4.442 30.877", "C -9.257 -1.781 22.662", "Si -7.719 -0.892 23.290", "C -7.722 -0.892 25.177", "Si -6.182 0.001 25.811", "C -6.183 0.004 27.707", "Si -7.721 -0.900 28.309", "C -7.716 -0.901 30.167", "Si -9.213 -1.796 30.863", "C -1.562 6.214 22.660", "Si -9.257 1.772 23.290", "C -9.260 1.770 25.178", "Si -7.719 2.654 25.816", "C -7.722 2.649 27.718", "Si -9.276 1.768 28.329", "C -9.276 1.772 30.210", "Si -1.589 6.253 30.908", "C -6.181 -1.783 22.662", "Si -4.643 -0.894 23.288", "C -4.647 -0.894 25.172", "Si -3.104 -0.008 25.801", "C -3.105 -0.010 27.681", "Si -4.642 -0.894 28.313", "C -4.647 -0.899 30.181", "Si -6.177 -1.783 30.873", "C -7.718 0.884 22.661", "Si -6.180 1.773 23.287", "C -6.184 1.772 25.172", "Si -4.651 2.657 25.813", "C -4.656 2.655 27.709", "Si -6.185 1.770 28.364", "C -6.185 1.772 30.320", "Si -7.757 0.847 30.870", "C -3.103 -1.782 22.661", "Si -3.102 7.100 23.288", "C -3.105 7.096 25.172", "Si -0.030 -0.007 25.806", "C -0.036 -0.009 27.693", "Si -1.575 -0.899 28.325", "C -1.582 -0.897 30.205", "Si -3.133 -1.777 30.877", "C -4.641 0.884 22.662", "Si -3.103 1.773 23.290", "C -3.106 1.774 25.177", "Si -1.566 2.666 25.811", "C -1.567 2.669 27.707", "Si -3.105 1.765 28.309", "C -3.099 1.764 30.167", "Si -4.596 0.870 30.863", "C -6.178 3.549 22.660", "Si -4.640 4.437 23.290", "C -4.643 4.435 25.178", "Si -3.103 5.319 25.816", "C -3.106 5.314 27.718", "Si -4.659 4.434 28.329", "C -4.659 4.437 30.210", "Si -6.206 3.588 30.908", "Mo -1.473 4.428 33.018", "Mo -1.602 2.906 35.530", "Mo -1.743 1.329 37.760", "Mo -3.778 3.109 33.326", "Mo -3.942 1.534 35.500", "Mo -4.042 -0.011 37.757", "Mo -1.742 1.329 33.383", "Mo -1.859 -0.240 35.517", "Mo -3.527 6.211 37.760", "Mo -10.429 2.262 33.282", "Mo -1.353 5.985 35.481", "Mo -1.485 4.436 37.748", "Mo -6.089 1.762 33.018", "Mo -6.219 0.240 35.530", "Mo -6.360 -1.336 37.760", "Mo -4.055 0.002 33.299", "Mo -4.163 -1.574 35.537", "Mo -5.831 4.874 37.748", "Mo -3.521 6.271 33.286", "Mo -3.633 4.669 35.456", "Mo -3.793 3.099 37.756", "Mo -8.395 0.443 33.326", "Mo -8.558 -1.131 35.500", "Mo -8.658 -2.676 37.757", "Mo -6.358 -1.336 33.383", "Mo -6.475 -2.906 35.517", "Mo -8.143 3.546 37.760", "Mo -5.970 3.320 35.481", "Mo -6.101 1.771 37.748", "Mo -8.672 -2.663 33.299", "Mo -8.780 -4.239 35.537", "Mo -10.447 2.209 37.748", "Mo -8.138 3.605 33.286", "Mo -8.249 2.004 35.456", "Mo -8.410 0.434 37.756", "Mo -5.813 4.927 33.282", "Mo -1.866 -0.235 40.011", "Mo -3.538 6.211 42.269", "Mo -3.669 4.653 44.526", "Mo -3.797 3.098 46.781", "Mo -4.178 -1.560 40.018", "Mo -5.845 4.876 42.271", "Mo -5.977 3.320 44.526", "Mo -6.105 1.765 46.781", "Mo -3.663 4.655 40.007", "Mo -3.794 3.100 42.270", "Mo -3.925 1.543 44.526", "Mo -4.054 -0.012 46.781", "Mo -1.611 2.878 40.013", "Mo -1.744 1.324 42.272", "Mo -1.874 -0.234 44.526", "Mo -3.541 6.207 46.781", "Mo -6.482 -2.900 40.011", "Mo -8.154 3.546 42.269", "Mo -8.285 1.987 44.526", "Mo -8.414 0.432 46.781", "Mo -5.971 3.323 40.016", "Mo -6.103 1.769 42.268", "Mo -6.234 0.210 44.526", "Mo -6.362 -1.344 46.781", "Mo -3.922 1.549 40.010", "Mo -4.051 -0.012 42.269", "Mo -4.182 -1.566 44.526", "Mo -5.849 4.875 46.781", "Mo -8.795 -4.226 40.018", "Mo -10.461 2.210 42.271", "Mo -1.361 5.985 44.526", "Mo -1.489 4.431 46.781", "Mo -8.280 1.990 40.007", "Mo -8.410 0.434 42.270", "Mo -8.542 -1.122 44.526", "Mo -8.670 -2.677 46.781", "Mo -6.227 0.213 40.013", "Mo -6.360 -1.341 42.272", "Mo -6.490 -2.899 44.526", "Mo -8.157 3.542 46.781", "Mo -1.354 5.988 40.016", "Mo -1.487 4.435 42.268", "Mo -1.617 2.876 44.526", "Mo -1.745 1.321 46.781", "Mo -8.539 -1.116 40.010", "Mo -8.667 -2.677 42.269", "Mo -8.798 -4.232 44.526", "Mo -10.465 2.209 46.781"], "doped": ["C -7.697 -2.661 7.552", "Si -9.236 -3.549 8.142", "C -9.240 -3.550 10.027", "Si -1.547 0.892 10.663", "C -1.551 0.892 12.555", "Si -9.245 -3.551 13.183", "C -9.249 -3.551 15.068", "Si -7.711 -2.663 15.703", "C -9.236 0.004 7.552", "Si -1.542 4.447 8.142", "C -1.546 4.446 10.027", "Si -3.085 3.558 10.663", "C -3.089 3.557 12.555", "Si -1.551 4.445 13.183", "C -1.555 4.445 15.068", "Si -9.250 0.003 15.703", "C -4.619 -2.661 7.552", "Si -6.158 -3.549 8.142", "C -6.162 -3.550 10.027", "Si -7.702 -4.438 10.663", "C -7.706 -4.439 12.555", "Si -6.168 -3.551 13.183", "C -6.172 -3.551 15.068", "Si -4.634 -2.663 15.703", "C -6.158 0.004 7.552", "Si -7.697 -0.884 8.142", "C -7.701 -0.885 10.027", "Si -9.241 -1.773 10.663", "C -9.245 -1.774 12.555", "Si -7.707 -0.885 13.183", "C -7.710 -0.886 15.068", "Si -6.172 0.003 15.703", "C -7.697 2.670 7.552", "Si -9.236 1.781 8.142", "C -9.240 1.781 10.027", "Si -1.547 6.223 10.663", "C -1.551 6.222 12.555", "Si -9.245 1.780 13.183", "C -9.249 1.780 15.068", "Si -7.711 2.668 15.703", "C -3.081 0.005 7.552", "Si -4.619 -0.884 8.142", "C -4.623 -0.885 10.027", "Si -6.163 -1.773 10.663", "C -6.167 -1.774 12.555", "Si -4.629 -0.885 13.183", "C -4.633 -0.886 15.068", "Si -3.095 0.003 15.703", "C -4.619 2.670 7.552", "Si -6.158 1.781 8.142", "C -6.162 1.781 10.027", "Si -7.702 0.892 10.663", "C -7.706 0.892 12.555", "Si -6.168 1.780 13.183", "C -6.172 1.780 15.068", "Si -4.633 2.668 15.703", "C -0.003 0.004 7.552", "Si -1.542 -0.884 8.142", "C -1.546 -0.885 10.027", "Si -3.085 -1.773 10.663", "C -3.089 -1.774 12.555", "Si -1.551 -0.885 13.183", "C -1.555 -0.886 15.068", "Si -0.017 0.003 15.703", "C -1.542 2.670 7.552", "Si -3.081 1.781 8.142", "C -3.085 1.781 10.027", "Si -4.624 0.892 10.663", "C -4.628 0.892 12.555", "Si -3.090 1.780 13.183", "C -3.094 1.780 15.068", "Si -1.556 2.668 15.703", "C -3.081 5.335 7.552", "Si -4.619 4.447 8.142", "C -4.623 4.446 10.027", "Si -6.163 3.558 10.663", "C -6.167 3.557 12.555", "Si -4.629 4.445 13.183", "C -4.633 4.445 15.068", "Si -3.095 5.333 15.703", "H -7.697 -2.661 6.452", "H -9.236 0.004 6.452", "H -4.619 -2.661 6.452", "H -6.158 0.004 6.452", "H -7.697 2.670 6.452", "H -3.080 0.004 6.452", "H -4.619 2.670 6.452", "H -0.003 0.004 6.452", "H -1.542 2.670 6.452", "H -3.080 5.335 6.452", "C -7.715 -2.663 17.595", "Si -9.255 -3.552 18.223", "C -9.259 -3.552 20.109", "Si -1.566 0.890 20.744", "C -9.254 0.002 17.595", "Si -1.560 4.444 18.223", "C -1.564 4.444 20.108", "Si -3.104 3.555 20.743", "C -4.638 -2.663 17.595", "Si -6.177 -3.552 18.223", "C -6.181 -3.552 20.109", "Si -7.720 -4.441 20.744", "C -6.176 0.002 17.595", "Si -7.716 -0.886 18.223", "C -7.719 -0.887 20.109", "Si -9.259 -1.775 20.744", "C -7.715 2.668 17.595", "Si -9.254 1.779 18.223", "C -9.258 1.779 20.108", "Si -1.564 6.221 20.743", "C -3.099 0.002 17.595", "Si -4.638 -0.886 18.223", "C -4.642 -0.887 20.109", "Si -6.182 -1.776 20.744", "C -4.637 2.667 17.595", "Si -6.177 1.779 18.223", "C -6.181 1.779 20.108", "Si -7.720 0.890 20.743", "C -0.021 0.002 17.595", "Si -1.560 -0.886 18.223", "C -1.564 -0.887 20.109", "Si -3.104 -1.776 20.744", "C -1.560 2.667 17.595", "Si -3.099 1.779 18.223", "C -3.103 1.779 20.108", "Si -4.643 0.890 20.743", "C -3.099 5.333 17.595", "Si -4.638 4.444 18.223", "C -4.642 4.444 20.108", "Si -6.181 3.555 20.743", "C -1.570 0.889 22.636", "Si -9.265 -3.553 23.263", "C -9.270 -3.553 25.147", "Si -7.727 -2.667 25.777", "C -7.729 -2.669 27.658", "Si -9.272 -3.549 28.287", "C -9.325 -3.526 30.145", "Si -1.592 0.900 30.850", "C -3.107 3.555 22.634", "Si -1.570 4.444 23.261", "C -1.574 4.445 25.145", "Si -9.273 -0.003 25.787", "C -9.279 -0.007 27.682", "Si -1.577 4.443 28.337", "C -1.586 4.446 30.295", "Si -3.148 3.519 30.850", "C -7.725 -4.442 22.636", "Si -7.724 4.441 23.263", "C -7.727 4.438 25.148", "Si -4.651 -2.664 25.779", "C -4.655 -2.663 27.664", "Si -6.193 -3.553 28.296", "C -6.155 -3.527 30.164", "Ge -7.759 -4.428 30.919", "C -9.263 -1.775 22.636", "Si -7.725 -0.886 23.265", "C -7.728 -0.885 25.152", "Si -6.189 0.007 25.787", "C -6.190 0.011 27.684", "Si -7.728 -0.895 28.287", "C -7.719 -0.905 30.147", "Si -9.233 -1.779 30.840", "C -1.568 6.221 22.634", "Si -9.263 1.778 23.266", "C -9.266 1.776 25.154", "Si -7.727 2.661 25.792", "C -7.731 2.657 27.696", "Si -9.283 1.770 28.305", "C -9.286 1.721 30.179", "Si -1.606 6.251 30.884", "C -6.186 -1.777 22.636", "Si -4.649 -0.887 23.262", "C -4.653 -0.886 25.146", "Si -3.110 0.000 25.776", "C -3.112 0.001 27.656", "Si -4.646 -0.885 28.290", "C -4.647 -0.882 30.160", "Si -6.171 -1.767 30.849", "C -7.724 0.890 22.635", "Si -6.186 1.779 23.262", "C -6.191 1.779 25.148", "Si -4.659 2.665 25.788", "C -4.667 2.665 27.684", "Si -6.194 1.778 28.341", "C -6.199 1.780 30.298", "Si -7.761 0.838 30.852", "C -3.108 -1.776 22.636", "Si -3.108 7.106 23.263", "C -3.111 7.104 25.148", "Si -0.037 0.000 25.783", "C -0.042 -0.001 27.672", "Si -1.583 -0.889 28.303", "C -1.590 -0.883 30.184", "Si -3.136 -1.767 30.857", "C -4.647 0.890 22.635", "Si -3.109 1.780 23.264", "C -3.114 1.781 25.151", "Si -1.575 2.674 25.783", "C -1.580 2.679 27.676", "Si -3.116 1.776 28.283", "C -3.122 1.776 30.141", "Si -4.609 0.882 30.841", "C -6.184 3.555 22.635", "Si -4.646 4.443 23.264", "C -4.649 4.442 25.151", "Si -3.110 5.327 25.790", "C -3.113 5.324 27.693", "Si -4.665 4.443 28.305", "C -4.659 4.447 30.190", "Si -6.201 3.596 30.884", "Mo -1.467 4.420 33.019", "Mo -1.598 2.898 35.525", "Mo -1.740 1.324 37.758", "Mo -3.772 3.101 33.316", "Mo -3.936 1.527 35.493", "Mo -4.038 -0.016 37.753", "Mo -1.734 1.319 33.372", "Mo -1.856 -0.247 35.512", "Mo -3.524 6.206 37.757", "Mo -10.431 2.246 33.285", "Mo -1.349 5.978 35.478", "Mo -1.482 4.430 37.744", "Mo -6.082 1.755 33.015", "Mo -6.213 0.234 35.523", "Mo -6.356 -1.341 37.757", "Mo -4.054 -0.002 33.284", "Mo -4.158 -1.580 35.531", "Mo -5.827 4.869 37.745", "Mo -3.518 6.264 33.280", "Mo -3.630 4.661 35.451", "Mo -3.788 3.093 37.754", "Mo -8.387 0.435 33.320", "Mo -8.553 -1.139 35.494", "Mo -8.655 -2.681 37.754", "Mo -6.352 -1.347 33.372", "Mo -6.471 -2.911 35.515", "Mo -8.140 3.541 37.759", "Mo -5.960 3.312 35.483", "Mo -6.096 1.765 37.746", "Mo -8.672 -2.667 33.291", "Mo -8.777 -4.245 35.536", "Mo -10.445 2.203 37.746", "Mo -8.115 3.588 33.320", "Mo -8.245 1.994 35.461", "Mo -8.406 0.428 37.754", "Mo -5.808 4.918 33.271", "Mo -1.864 -0.238 40.009", "Mo -3.537 6.210 42.269", "Mo -3.669 4.653 44.526", "Mo -3.797 3.098 46.781", "Mo -4.175 -1.564 40.017", "Mo -5.843 4.874 42.270", "Mo -5.977 3.320 44.526", "Mo -6.105 1.765 46.781", "Mo -3.661 4.652 40.005", "Mo -3.792 3.098 42.270", "Mo -3.925 1.543 44.526", "Mo -4.054 -0.012 46.781", "Mo -1.608 2.875 40.011", "Mo -1.743 1.323 42.271", "Mo -1.874 -0.234 44.526", "Mo -3.541 6.207 46.781", "Mo -6.480 -2.903 40.009", "Mo -8.153 3.544 42.269", "Mo -8.285 1.987 44.526", "Mo -8.414 0.433 46.781", "Mo -5.968 3.319 40.015", "Mo -6.102 1.768 42.268", "Mo -6.234 0.210 44.526", "Mo -6.362 -1.344 46.781", "Mo -3.920 1.546 40.008", "Mo -4.049 -0.013 42.269", "Mo -4.182 -1.566 44.526", "Mo -5.849 4.875 46.781", "Mo -8.792 -4.229 40.017", "Mo -10.460 2.209 42.270", "Mo -1.361 5.985 44.526", "Mo -1.489 4.431 46.781", "Mo -8.277 1.986 40.005", "Mo -8.409 0.433 42.270", "Mo -8.542 -1.122 44.526", "Mo -8.670 -2.677 46.781", "Mo -6.224 0.209 40.011", "Mo -6.359 -1.343 42.270", "Mo -6.490 -2.899 44.526", "Mo -8.157 3.542 46.781", "Mo -1.352 5.984 40.015", "Mo -1.485 4.433 42.268", "Mo -1.617 2.876 44.526", "Mo -1.745 1.321 46.781", "Mo -8.536 -1.119 40.008", "Mo -8.666 -2.679 42.269", "Mo -8.798 -4.232 44.526", "Mo -10.465 2.209 46.781"]}, "notes_on_the_results": {"warnings": ["The clean cell has a built-in field, so its band edges are followed to the boundary, and in r²SCAN its barriers change by 0.02 eV for each Å by which that is placed differently."]}, "run_times": ["r²SCAN relaxation in our DFT code, 16 runs (294 atoms): 379 to 888 s each on 16 vCPUs (AMD EPYC, Intel Xeon).", "search of the dopant's sites with the learned potential PET-MAD (294 atoms): 864 s on 16 vCPUs (AMD EPYC).", "r²SCAN single point in our DFT code, 15 runs (294 to 588 atoms): 445 to 1,224 s each on 32 vCPUs (AMD EPYC).", "HSE06 single point in our DFT code, 5 runs (294 atoms): 395 to 593 s each on 60 vCPUs (AMD EPYC, Intel Xeon).", "r²SCAN single point in our DFT code, 10 runs (294 atoms): 239 to 427 s each on 16 vCPUs (AMD EPYC).", "HSE06 single point in our DFT code, 5 runs (294 atoms): 381 to 473 s each on 32 vCPUs (AMD EPYC).", "r²SCAN relaxation in our DFT code, 4 runs (588 atoms): 310 to 1,045 s each on 60 vCPUs (AMD EPYC, Intel Xeon).", "run in our DFT code that needed a larger machine (588 atoms): 214 s on 32 vCPUs (AMD EPYC).", "r²SCAN single point in our DFT code (588 atoms): 215 s on 60 vCPUs (Intel Xeon).", "r²SCAN band edges of a bulk crystal in our DFT code, 2 runs (8 atoms): 7 s each on 16 vCPUs (AMD EPYC).", "HSE06 band edges of a bulk crystal in our DFT code (8 atoms): 13 s on 16 vCPUs (AMD EPYC)."]}